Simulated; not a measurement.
{"formula": "LiVCl2F4", "space_group": "I4/mmm", "property": "spin–orbit splittings at the band edges", "method": {"name": "r²SCAN with spin–orbit coupling", "program": "dft", "known_error": "In our tests on 11 semiconductors with no atom heavier than tellurium, r²SCAN's split-off energies were typically 5% under the measured ones (in Carrier and Wei, arXiv:cond-mat/0403409), while its gaps are usually too narrow, and its spin splittings have had only one test against measurement (Sakano et al., arXiv:1205.3005)."}, "notes": ["The bands, and so the gap, were made self-consistent with spin–orbit coupling, with no atom moved.", "The crystal has an inversion, which with time reversal keeps every level twofold, so no band's spins are split.", "Coordinates of k are in the reciprocal axes of the conventional cell.", "The remaining notes are on the crystal's structure and ground state.", "The gap of a halide in r²SCAN+rVV10 is typically 25 to 35% too narrow, by our tests."], "caution": "The crystal's structure or ground state is in some doubt; see the notes after the results.", "values": {"r²SCAN_gap_without_the_coupling_eV": 1.46, "r²SCAN_gap_with_the_coupling_eV": 1.46, "valence_top_at": "near k = (0.5, 0.5, 0)", "conduction_bottom_at": "near k = (0.5, 0.5, 0)", "valence_spin_splitting_meV": 0, "valence_spin_splitting_coefficient_α_eV_Å": 0, "conduction_spin_splitting_meV": 0, "conduction_spin_splitting_coefficient_α_eV_Å": 0}, "structure": {"cell": {"a": 5.238, "c": 9.845}, "sites": [["Li", "2a", 0, 0, 0], ["V", "2b", 0, 0, 0.5], ["Cl", "4e", 0, 0, 0.2731], ["F", "8h", 0.2585, 0.2585, 0]], "relaxed_in": "r²SCAN+rVV10", "starting_structure": "a calculated one, made by putting other elements into a structure from the Materials Project or the Crystallography Open Database and relaxing it with the learned potential PET-OMat"}, "ground_state": {"method": "r²SCAN+rVV10", "program": "dft", "energy_above_hull_meV_per_atom": 56, "magnetic_order": "none"}, "notes_on_the_results": {"notes": ["Without the coupling, neither edge is a threefold level that lies clear of the other bands, so no split-off energy is given.", "The remaining notes are on the crystal's structure and ground state.", "The crystal's relaxation began in space group C2/m with 8 atoms in the primitive cell, and ended within 0.03 Å of the higher symmetry of space group I4/mmm.", "The crystal's strongest bonds, judged by their lengths, formed layers before its relaxation, and now form a three-dimensional network."]}, "run_times": {"this_property": ["r²SCAN single point, 2 runs (8 atoms): 7 s (72 k-points) and 13 s (288 k-points) on 4 vCPUs (Intel Xeon).", "r²SCAN single point with band energies, 2 runs (8 atoms, 72 k-points): 11 s (bands at 39 k-points) and 24 s (bands at 143 k-points) on 4 vCPUs (Intel Xeon).", "r²SCAN+SOC single point with band energies (8 atoms, 72 k-points, with a search for the band edges over many further k-points): 11 s on 16 vCPUs (Intel Xeon).", "Together these used 6.6 vCPU-minutes."]}}